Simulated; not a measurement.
{"formula": "SrSc2(SeO3)4", "space_group": "P-1", "property": "point defect", "of": {"defect": "interstitial H"}, "method": {"name": "DD-RSH-CAM supercell at one k-point, with the atoms held where r²SCAN left them after a search in PBEsol, and corrected for its size", "program": "VASP 6.6.1, with our DFT code for the band gap and the permittivities, and pydefect 0.10.1 for the correction"}, "notes": ["Charges from +1 to −1 were calculated, in a supercell of 76 atoms whose images lie 10.6 Å apart. There, at one mean-value k-point, away from Γ, VASP relaxed eleven defect structures with PBEsol, and then, with r²SCAN, the best at each charge that the defect held. A relaxation stops, often at its first step in the second functional, once it is predicted to gain under 4 meV more in the first or 8 meV in the second, and that gain is counted. One that runs out of steps may have up to 50 meV left. The size correction (after Kumagai and Oba) uses a static permittivity of 9 to 46 by axis.", "VASP then ran DD-RSH-CAM on four of the defect's structures and on the perfect cell, with the atoms held. Those are the states that were stable in r²SCAN or might become so, and the hybrid hasn't tested any other charge. The valence-band top is the perfect cell's highest level, moved by r²SCAN's step from its k-point to the true top, and the gap of 7.4 eV is DD-RSH-CAM's by our DFT code. DD-RSH-CAM's share of exact exchange falls from 100% at short range to 30% at long range, which is the inverse of the crystal's electronic permittivity, and is half way between at 0.4 Å.", "Only its likeliest places were calculated, so a lower one may have been missed. Only the nearest neighbours are listed, so longer bonds may be left out.", "In our tests on nine oxides of Zn, Cd or main-group metals, DD-RSH-CAM's gap was always wider than the measured one, by 0.7 eV on average. So this gap may be too wide, and levels may lie nearer one edge or both than is given.", "The remaining notes are on the crystal's structure and ground state.", "The gap in r²SCAN is typically 20 to 30% too narrow, by our tests."], "caution": "Some of these results are doubtful; see the notes after them.", "values": {"host_band_gap_eV": 7.43, "stable_charges": [1, -1], "transition_levels": [{"charges": "+1/-1", "above_valence_band_eV": 4.5, "below_conduction_band_eV": 2.93}]}, "structure": {"cell": {"a": 5.323, "b": 7.026, "c": 7.769, "alpha": 85.86, "beta": 89.14, "gamma": 84.6}, "sites": [["Sr", "1a", 0, 0, 0], ["Sc", "1b", 0, 0, 0.5], ["Sc", "1e", 0.5, 0.5, 0], ["Se", "2i", 0.0111, 0.5472, 0.7337], ["Se", "2i", 0.478, 0.1924, 0.6921], ["O", "2i", 0.023, 0.7098, 0.5642], ["O", "2i", 0.1489, 0.6528, 0.8983], ["O", "2i", 0.2365, 0.9385, 0.2835], ["O", "2i", 0.2837, 0.0168, 0.6795], ["O", "2i", 0.3016, 0.4285, 0.2198], ["O", "2i", 0.4161, 0.2388, 0.9029]], "relaxed_in": "r²SCAN", "starting_structure": "a guess, made by putting other elements into another crystal's structure, and relaxing or resizing it with learned potentials"}, "ground_state": {"method": "r²SCAN", "program": "our DFT code", "energy_above_hull_meV_per_atom": 2, "magnetic_order": "none"}, "notes_on_the_results": {"notes": ["As the Fermi level rises through the gap, the defect's charge goes from +1 to −1. (+1/−1) lies 4.50 eV above the valence-band top and 2.93 eV below the conduction-band bottom. It takes more than one electron at once (negative U), and there the charge 0 lies 0.17 eV higher.", "Counting from the valence-band top, the study from r²SCAN's energies, in HSE06's gap of 5.6 eV, has (+1/−1) at 3.24 eV. That puts (+1/−1) 2.39 eV below HSE06's conduction-band bottom.", "At a charge of +1, it has 1 O at 1.02 Å. At a charge of −1, it has 1 O at 0.98 Å, and one O atom has moved 1.4 Å towards it.", "At a charge of −1, DD-RSH-CAM leaves a force of 1.7 eV/Å, net of any in the perfect cell, on an atom, so that state might gain up to some tenths of an eV by relaxing.", "In r²SCAN the lowest state at a charge of −1 came from the proton's own structure, and lies 1.11 eV below the best from the other starting structures. From +1 to that state the H stays bonded to O, and one Se–O bond lengthens from 1.84 to 2.91 Å."], "on_the_method": {"known_error": "This sort of defect wasn't checked systematically, but donors' levels deeper than 0.1 eV were 0.4 eV from measured ones on average, and anion vacancies' 0.2 eV."}}, "run_times": {"this_property": ["Our DFT code, r²SCAN DFPT permittivity and Born charges with their ground state (19 atoms, 36 k-points, further k-points of its own for the field's response): 28 s on 16 vCPUs (Intel Xeon).", "Our DFT code, RPA@r²SCAN dielectric matrix at one q-point with its ground state (19 atoms, 2 k-points, 1,203 empty bands, 150 eV screening cutoff): 18 s on 16 vCPUs (AMD EPYC).", "Our DFT code, DD-RSH-CAM single point (19 atoms, 24 k-points): 72 s on 16 vCPUs (AMD EPYC).", "Our DFT code, DD-RSH-CAM's screened stand-in single point with band energies (19 atoms, 24 k-points, bands at 4 k-points): 2.2 min on 16 vCPUs (AMD EPYC).", "Our DFT code, r²SCAN single point (19 atoms, 36 k-points): 10 s on 4 vCPUs (Intel Xeon).", "Our DFT code, HSE06 single point with band energies (19 atoms, 24 k-points, bands at 4 k-points): 1.9 min on 16 vCPUs (AMD EPYC).", "Our DFT code, r²SCAN single point with band energies (19 atoms, 64 k-points, bands at 4 k-points): 9 s on 16 vCPUs (AMD EPYC).", "Our DFT code, r²SCAN DFPT Γ-point phonons, permittivity and Born charges with their ground state (19 atoms, 36 k-points, further k-points of its own for the field's response): 46 s on 16 vCPUs (AMD EPYC).", "pydefect, finite-size charge corrections, 15 runs: 2 to 5 s each on 4 vCPUs (AMD EPYC), summing to 60 s.", "Its runs, timed or not, include those on the perfect crystal, and the semilocal search for the defect's structures."]}}